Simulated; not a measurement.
{"formula": "Sr2YPaN4", "space_group": "P2/m", "property": "band gap", "method": {"name": "HSE06, without phonons or spin–orbit coupling, but for the values that name the coupling", "program": "dft", "known_error": "In our three tests on gaps that end in an empty f level, HSE06 without spin–orbit coupling lay 0 to 1.1 eV above the measured optical gap."}, "notes": ["The change that spin–orbit coupling makes to the gap is from HSE06 made self-consistent with it.", "Coordinates of k are in the reciprocal axes of the conventional cell.", "The remaining notes are on the crystal's structure and ground state.", "Few compounds of Pa have been made, so a missing competing phase is likelier than usual."], "structure": {"cell": {"a": 6.136, "b": 3.611, "c": 6.331, "beta": 108.61}, "sites": [["Sr", "1a", 0, 0, 0], ["Sr", "1e", 0.5, 0.5, 0], ["Y", "1f", 0, 0.5, 0.5], ["Pa", "1g", 0.5, 0, 0.5], ["N", "2m", 0.2549, 0, 0.7048], ["N", "2n", 0.2746, 0.5, 0.2945]], "relaxed_in": "r²SCAN", "starting_structure": "a calculated one from the Alexandria database"}, "values": {"band_gap_eV": 1.78, "gap_type": "indirect", "valence_top_at": "zone-boundary point k = (0.5, 0, −0.5)", "conduction_bottom_at": "Γ", "least_direct_gap_eV": 1.91, "least_direct_gap_at": "zone-boundary point k = (0.5, 0.5, −0.5)", "band_gap_with_spin_orbit_eV": 1.63, "least_direct_gap_with_spin_orbit_eV": 1.74}, "ground_state": {"method": "r²SCAN", "program": "dft", "energy_above_hull_meV_per_atom": 16, "band_gap_eV": 1.17, "band_gap_with_spin_orbit_eV": 1.0, "magnetic_order": "none"}, "run_times": {"this_property": ["HSE06 single point with band energies, 2 runs (8 atoms): 14 s (45 k-points, bands at 2 k-points) and 53 s (120 k-points, bands at 3 k-points) on 16 vCPUs.", "HSE06+SOC single point with band energies (8 atoms, 45 k-points, bands at 2 k-points): 61 s on 16 vCPUs (AMD EPYC).", "Together these used 34 vCPU-minutes."]}}